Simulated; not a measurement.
{"formula": "Gd3CuGeS7", "space_group": "P6_3", "property": "relaxed structure and formation energy", "method": {"name": "r²SCAN", "program": "dft", "known_error": "On compounds other than oxides and halides in our tests, it missed measured formation enthalpies by 0.06 eV per atom and volumes by 1.6% on average. Its competing phases and elements may have used any of our builds. Put on one zero, their energies agreed within 0.13 meV per atom in nine of ten, but about one magnetic run in fifty ended in another state."}, "notes": ["A learned potential took the relaxation's first steps, and DFT finished it. No distortion of lower symmetry was looked for, except any that an order of spins or orbitals brings, so the crystal may be unstable against one.", "The hull is built from a list of measured and predicted phases of these elements, in the same method. Most of those were relaxed by a learned potential and then loosely by DFT, which in a few left the potential's cell as it was.", "In our tests the cohesive energies of 22 transition metals missed by 0.4 eV per atom on average, and a compound carries its elements' errors in proportion.", "A label such as S1 counts that element's sites, in the structure's order.", "Our list of phases has no other structure of this formula, so none was compared.", "The gap in r²SCAN is typically 20 to 30% too narrow, by our tests.", "r²SCAN can choose the wrong magnetic order, or give one to a crystal that really has none."], "caution": "Some of these results are doubtful; see the notes after them.", "values": {"formation_energy_eV_per_atom": -1.666, "energy_above_hull_meV_per_atom": 0, "cohesive_energy_eV_per_atom": 5.04, "band_gap_eV": 1.97, "gap_is_direct": false, "least_direct_gap_eV": 2.02, "density_g_per_cm3": 5.53, "volume_Å3_per_atom": 20.85, "magnetic_order": "ferrimagnetic", "kind_of_order_is_decided_in_this_method": false, "net_moment_μB_per_formula_unit": 7.0, "dimensions_of_bonding": 3, "is_polar": true, "nearest_neighbours_Å": {"Ge–S": 2.18, "Cu–S": 2.23, "Gd–S": 2.77}, "neighbours": {"Gd": "8 S at 2.77 to 3.23 Å and 1 Cu at 3.13 Å", "Cu": "3 S at 2.23 Å, 2 Cu at 2.91 Å and 3 Gd at 3.13 Å [CuS₃ trigonal plane]", "Ge": "4 S (1 at 2.18 and 3 at 2.22 Å) [GeS₄ tetrahedron, angles 104 to 114°]", "S1": "1 Ge at 2.18 Å and 3 Gd at 2.97 Å", "S2": "1 Cu at 2.23 Å and 4 Gd (3 at 2.77 to 2.86 and 1 at 3.23 Å)", "S3": "1 Ge at 2.22 Å and 3 Gd (1 at 2.83, 1 at 2.92 and 1 at 3.02 Å)"}, "shortest_distances_of_other_pairs_Å": {"Gd–Ge": 3.64}, "lowest_mixture_of_other_formulas": [{"formula": "Gd2S3", "space_group": "Pnma", "share_of_atoms": 0.625, "formation_energy_eV_per_atom": -2.356, "structure_is_from": "the Materials Project"}, {"formula": "Cu5Ge2S7", "space_group": "C2", "share_of_atoms": 0.233, "formation_energy_eV_per_atom": -0.427, "structure_is_by_analogy": true}, {"formula": "GeS2", "space_group": "P2_1/c", "share_of_atoms": 0.138, "formation_energy_eV_per_atom": -0.402, "structure_is_from": "the Materials Project"}, {"formula": "Ge", "share_of_atoms": 0.004}], "energy_above_that_mixture_meV_per_atom": -38}, "measured": ["Measured: density 5.6055 g/cm³ (hexagonal, calculated from X-ray cell)."], "structure": {"cell": {"a": 9.96, "c": 5.824}, "sites": [["Gd", "6c", 0.1315, 0.3573, 0], ["Cu", "2a", 0, 0, 0.0496], ["Ge", "2b", "1/3", "2/3", 0.417], ["S", "2b", "1/3", "2/3", 0.7921], ["S", "6c", 0.0961, 0.2555, 0.533], ["S", "6c", 0.1008, 0.58, 0.2601]], "relaxed_in": "r²SCAN", "before_relaxation": {"source": "a calculated one from the Materials Project", "space_group": "P6_3", "cell": {"a": 9.996, "c": 5.836}, "sites": [["Gd", "6c", 0.1299, 0.3568, 0], ["Cu", "2a", 0, 0, 0.0433], ["Ge", "2b", "1/3", "2/3", 0.4167], ["S", "2b", "1/3", "2/3", 0.7946], ["S", "6c", 0.0951, 0.2561, 0.53], ["S", "6c", 0.1002, 0.5811, 0.2576]]}}, "notes_on_the_results": {"notes": ["Through its 8 S, Gd shares faces with 2 Gd, edges with 4 Gd, 1 Cu and 1 Ge, and corners with 6 Gd, 2 Cu and 2 Ge. Through its 3 S, Cu shares edges with 3 Gd, and corners with 6 Gd. Through its 4 S, Ge shares edges with 3 Gd, and corners with 6 Gd.", "The formation energy is relative to ferromagnetic hcp Gd, fcc Cu, diamond Ge and orthorhombic S₈.", "The relaxed crystal is itself among the listed phases, one from the Materials Project, and the Materials Project or the COD lists a sample in its space group.", "The magnetic order is undecided, since the lowest states are too close to rank with confidence.", "The band gap runs from the top of the valence bands at a point near k = (0, 0, 0.29) in the majority spin to the bottom of the conduction bands at a point near k = (0, 0, 0.34) in the other. At their nearest, the two edges' k-points lie 0.06 Å⁻¹ apart. The least direct gap within one spin lies at a point near k = (0, 0, 0.33). Here k is in the reciprocal axes of the conventional cell."]}, "run_times": {"relaxation_and_ground_state": ["The learned potential PET-OMat, first guess at the structure, which DFT may not use (24 atoms): 10 s on 4 vCPUs (AMD EPYC).", "r²SCAN single point, 4 runs (24 atoms, spin-polarised): from 26 s (16 k-points, light settings) to 46 s (36 k-points) on 4 vCPUs (AMD EPYC), summing to 2.2 min.", "r²SCAN single point, 15 runs (spin-polarised): from 13 s (24 atoms, 16 k-points, light settings) to 1.9 min (48 atoms, 4×4×4 k-mesh) on 16 vCPUs, summing to 7.4 min.", "r²SCAN relaxation (24 atoms, 36 k-points, spin-polarised, 7 steps): 37 s on 16 vCPUs (AMD EPYC).", "r²SCAN single point with band energies, 2 runs (24 atoms, 128 k-points, spin-polarised): 1.7 min (bands at 39 k-points) and 2.4 min (bands at 110 k-points) on 16 vCPUs (AMD EPYC).", "Together these used 3.4 vCPU-hours."]}}